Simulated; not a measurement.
{"material": "amorphous Si₆₀Ba₄₀ oxide", "nominal_atomic_percent": {"Ba": 15.38, "O": 61.54, "Si": 23.08}, "how_its_cells_were_made": "The learned potential PET-MAD-S 1.6 cooled 6 melts of about 100 atoms (starting temperature 3700 to 4400 K) at 81 to 96 K/ps, with its pressure corrected to DFT's, to 45% of their starting temperature, and then to 300 K in a few ps. VASP, in r²SCAN+rVV10 without spin, then relaxed each glass's atoms and volume at 0 K. Springs kept the hot anions from pairing. So fast a quench leaves more disorder than a real glass has, and the composition may really crystallise or unmix.", "cell": "Number 5 of 6. One cell's values scatter about the glass's.", "atoms_in_the_cell": {"Ba": 16, "O": 62, "Si": 23}, "structure": {"method": "A learned potential's quench, last relaxed in r²SCAN+rVV10 by our DFT code.", "cubic_cell_side_angstrom": 11.606, "positions_angstrom": {"Ba": [[4.29, 4.58, 7.23], [4.11, 5.65, 0.38], [1.9, 11.04, 8.74], [1.97, 1.65, 4.76], [0.61, 2.94, 0.97], [11.48, 6.99, 2.03], [6.05, 11.01, 9.49], [4.29, 1.66, 1.11], [6.46, 6.74, 4.41], [7.83, 3.84, 1.43], [10.01, 9.98, 11.17], [4.05, 9.1, 2.51], [7.87, 6.71, 8.94], [8.0, 3.31, 6.27], [0.79, 6.37, 8.93], [9.65, 0.66, 3.49]], "O": [[4.94, 3.09, 9.5], [11.37, 11.53, 1.26], [9.89, 2.54, 10.85], [11.53, 6.72, 6.36], [8.87, 3.27, 3.7], [10.02, 4.93, 9.5], [3.72, 8.78, 8.04], [3.72, 0.78, 10.14], [2.08, 4.97, 2.01], [1.46, 4.36, 7.29], [4.44, 11.32, 4.41], [6.94, 1.39, 2.67], [5.79, 8.15, 9.62], [10.44, 4.71, 2.17], [11.48, 2.66, 3.47], [2.06, 10.45, 0.41], [6.55, 1.39, 7.35], [0.51, 1.73, 7.3], [8.02, 10.45, 1.6], [2.5, 7.06, 6.56], [5.86, 4.29, 4.98], [9.85, 2.42, 8.26], [10.63, 4.75, 4.93], [3.37, 4.13, 4.2], [1.11, 8.65, 5.0], [2.09, 0.92, 2.1], [7.98, 10.76, 7.17], [3.5, 6.56, 9.47], [6.94, 0.32, 4.91], [2.91, 11.33, 6.55], [2.89, 3.18, 11.07], [0.4, 3.23, 9.49], [1.47, 10.05, 2.83], [3.95, 6.55, 3.26], [8.65, 0.17, 10.0], [6.47, 8.13, 2.1], [9.87, 7.18, 4.42], [8.16, 9.03, 3.82], [4.85, 2.01, 3.94], [8.45, 1.21, 0.83], [2.16, 7.78, 0.82], [9.4, 9.02, 8.66], [0.84, 8.81, 10.28], [9.76, 9.35, 6.03], [3.52, 9.05, 10.54], [3.92, 9.04, 5.44], [1.51, 6.14, 4.26], [5.71, 11.13, 2.43], [6.4, 4.84, 10.96], [5.32, 4.04, 2.3], [6.18, 0.34, 0.12], [9.72, 1.39, 5.92], [9.13, 8.14, 1.39], [10.71, 9.45, 3.57], [0.36, 11.33, 4.89], [6.79, 4.42, 8.36], [8.85, 6.0, 6.54], [5.52, 10.64, 6.72], [7.39, 2.54, 10.31], [10.54, 11.3, 7.8], [5.14, 6.96, 6.6], [2.69, 2.4, 8.44]], "Si": [[10.15, 6.1, 5.65], [6.43, 3.76, 9.78], [0.55, 9.96, 4.19], [6.8, 0.08, 6.52], [1.27, 7.13, 5.51], [9.42, 10.09, 7.48], [10.37, 3.84, 3.56], [7.06, 0.22, 1.45], [4.14, 10.65, 5.84], [10.34, 3.38, 9.51], [10.51, 1.26, 7.26], [3.9, 7.94, 6.65], [9.58, 8.79, 4.54], [2.07, 8.93, 11.33], [4.96, 3.65, 3.82], [1.22, 3.01, 8.08], [2.77, 5.46, 3.37], [1.27, 11.22, 1.64], [7.9, 8.87, 2.12], [8.55, 1.5, 10.83], [5.79, 0.59, 3.74], [3.54, 2.34, 9.86], [4.22, 8.01, 9.45]]}}, "density": {"method": "The volume that VASP's r²SCAN+rVV10 gave after the learned potential's quench.", "known_error": "It was 4% from the measured density (root mean square) in 45 oxide glasses and dense films.", "g_per_cm3": 4.07}, "thermal_conductivity": {"method": "Calculated by the harmonic theory of Allen and Feldman, in r²SCAN+rVV10 without spin, by our plane-wave PAW DFT code. That relaxed the cell's atoms again at its volume, to 0.003 eV/Å, and found its force constants by perturbation theory, at 500 eV and Γ. They were interpolated to 4×4×4 wavevectors, with the long-ranged forces of the Born charges. A mode's diffusivity sums its couplings to the others by the heat flux, and we gave that sum's delta function a Gaussian's standard deviation of 1.2 meV, which is four spacings of the lower half of the modes. The modes have Bose–Einstein statistics, and the structure is frozen at every temperature. Anharmonicity, the long free paths of sound waves, any electrons' heat and a film's interfaces are left out.", "known_error": "It usually reads low, and it failed its check on films. For about 55 bulk oxide glasses at room temperature, it gave a median 0.8 of the measured value, and 0.65 to 1.1 for eight in ten. About a quarter of those were measured as diffusivities, which we multiplied by our own heat capacities. For 19 oxide and nitride films the median was 0.8 too, but that range was 0.5 to 1.6, and it predicted the changes between one laboratory's films no better than assuming none. In–Zn and In–Ga–Zn oxides read 0.45 to 0.75, and no oxide of Hf or Zr could be checked. Other temperatures are nearly unchecked, and the cold values can be much lower still, as Si₃N₄'s was at 100 K.", "at_300_k_w_per_m_k": 0.507, "along_x_y_and_z_at_300_k_w_per_m_k": [0.56, 0.473, 0.488], "by_temperature_w_per_m_k": {"100 K": 0.299, "150 K": 0.378, "200 K": 0.434, "250 K": 0.475, "300 K": 0.507, "400 K": 0.551, "500 K": 0.578, "600 K": 0.596}}, "dielectric_response": {"method": "Perturbation theory in r²SCAN+rVV10 by our DFT code, on a shifted 2×2×2 mesh, with the ions' part from the harmonic modes at Γ. One soft mode can dominate that part in a cell.", "known_error": "These weren't themselves checked against measurements. In 356 oxide cells both constants were a median 2% above those of a method in VASP, whose static constant erred by about 25% against measured oxides. That one was 1.6 to 1.8 times too high for five of nine films with much La or Zr, and only 0.4 to 0.6 of the four highest measured constants, those of Nb₂O₅, SrTa₂O₆, LaLuO₃ and a bismuth borate.", "electronic_dielectric_constant": 2.78, "static_dielectric_constant": 9.2, "mean_born_charges_e": {"Ba": 2.63, "O": -1.83, "Si": 3.11}}, "run_times": ["r²SCAN+rVV10 relaxation, perturbation theory with a field and Allen–Feldman sums in our DFT code (101 atoms): 540 s on 16 vCPUs (AMD EPYC)."]}